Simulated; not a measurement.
{"formula": "CaCu2Sn2", "space_group": "C2/m", "property": "phonon spectrum", "method": {"name": "harmonic phonons by finite displacements in r²SCAN", "program": "The DFT code for the forces and phonopy 4.13 for the interpolation, with our own scripts for the force constants and sums", "known_error": "In our tests on crystals that r²SCAN makes metals without moments, the entropy at 298 K was typically 2% from the measured one and at worst 13% too low (13 crystals), the highest optical frequency at Γ, without any longitudinal shift, typically 4% and at worst 14% (14), and the zone's boundary wasn't tested."}, "notes": ["The force constants are from frozen waves at 14 distinct wavevectors, on a superlattice that is at least 12 Å across.", "The electrons are smeared by 0.15 eV, which weakens any anomaly that comes from the Fermi surface.", "The sums over the modes are given whether or not the crystal survives to each temperature, and leave out anharmonicity, thermal expansion and the electrons' part.", "The k-points can move a metal's low modes far: in our tests a denser mesh raised one by half in one metal, and made a large imaginary one real in another.", "An instability that the Fermi surface causes between the calculated wavevectors could be missed, as could a weak one to a uniform strain.", "The Debye temperature is that of a Debye spectrum with the same mean frequency, and can lie far from the usual one, which rests on the sound waves.", "The dispersion's lines are in the reciprocal axes of the conventional cell, and run from Γ up to the wave that doubles the primitive cell. A point with * is interpolated, which is least sure for the lowest branches, and can make a real mode imaginary.", "Wavevectors q are in the reciprocal axes of the conventional cell.", "The values leave out spin–orbit coupling."], "caution": "The crystal's structure or ground state is in some doubt; see the notes after the results.", "values": {"has_imaginary_modes": false, "highest_frequency_cm-1": 228, "optical_frequencies_at_gamma_cm-1": [97, 104, 114, 116, 126, 127, 147, 153, 158, 210, 217, 217], "frequencies_at_zone_boundary_cm-1": {"q = (1, 0, 0)": [41, 45, 85, 88, 98, 104, 111, 122, 140, 147, 152, 152, 212, 214, 220], "q = (1, 0, 1/2)": [55, 62, 78, 90, 90, 113, 125, 133, 147, 157, 159, 164, 194, 197, 208], "q = (1/2, 1/2, 0)": [56, 76, 80, 85, 106, 110, 123, 127, 132, 151, 152, 168, 175, 226, 227], "q = (1/2, 1/2, 1/2)": [63, 68, 80, 97, 106, 118, 122, 132, 141, 146, 160, 162, 173, 217, 218], "q = (0, 0, 1/2)": [66, 68, 71, 81, 112, 117, 117, 122, 136, 150, 164, 173, 194, 200, 208]}, "dispersion_cm-1": {"(ζ, 0, 0)": {"ζ = 0": [0, 0, 0, 97, 104, 114, 116, 126, 127, 147, 153, 158, 210, 217, 217], "ζ = 1/4*": [16, 16, 32, 96, 101, 111, 117, 126, 131, 146, 153, 159, 210, 216, 218], "ζ = 1/2": [29, 30, 60, 93, 94, 108, 117, 125, 135, 145, 153, 158, 211, 215, 219], "ζ = 3/4*": [38, 40, 82, 89, 90, 106, 114, 123, 138, 147, 152, 155, 212, 214, 219], "ζ = 1": [41, 45, 85, 88, 98, 104, 111, 122, 140, 147, 152, 152, 212, 214, 220]}, "(0, ζ, 0)": {"ζ = 0": [0, 0, 0, 97, 104, 114, 116, 126, 127, 147, 153, 158, 210, 217, 217], "ζ = 1/4*": [32, 53, 71, 92, 96, 114, 117, 128, 130, 145, 155, 158, 194, 221, 226], "ζ = 1/2": [54, 76, 80, 85, 104, 116, 117, 127, 134, 150, 152, 171, 172, 226, 227], "ζ = 3/4*": [59, 59, 76, 80, 107, 108, 116, 132, 137, 144, 150, 152, 194, 223, 224], "ζ = 1": [41, 45, 85, 88, 98, 104, 111, 122, 140, 147, 152, 152, 212, 214, 220]}, "(0, 0, ζ)": {"ζ = 0": [0, 0, 0, 97, 104, 114, 116, 126, 127, 147, 153, 158, 210, 217, 217], "ζ = 1/8*": [20, 23, 37, 95, 101, 113, 119, 125, 126, 150, 154, 160, 210, 215, 216], "ζ = 1/4*": [39, 44, 69, 89, 95, 116, 122, 123, 125, 152, 157, 165, 209, 210, 210], "ζ = 3/8*": [55, 60, 78, 84, 104, 115, 120, 123, 130, 152, 162, 170, 200, 203, 209], "ζ = 1/2": [66, 68, 71, 81, 112, 117, 117, 122, 136, 150, 164, 173, 194, 200, 208]}}, "density_of_states": {"bin_width_cm-1": 20, "percent_of_modes": [0, 1, 6, 10, 12, 13, 17, 15, 8, 4, 9, 5]}, "mean_frequency_cm-1": 131, "mean_frequency_by_element_cm-1": {"Ca": 132, "Cu": 150, "Sn": 112}, "debye_temperature_of_the_mean_frequency_K": 252, "widest_gap_cm-1": 0, "zero_point_energy_meV_per_atom": 24.4, "vibrational_free_energy_meV_per_atom": {"50 K": 24, "100 K": 18, "200 K": -5, "298 K": -40, "600 K": -192, "1000 K": -452}, "vibrational_entropy_J_per_K_mol_atoms": {"50 K": 5.0, "100 K": 14.9, "200 K": 29.5, "298 K": 38.9, "600 K": 56.0, "1000 K": 68.7}, "isochoric_heat_capacity_J_per_K_mol_atoms": {"50 K": 9.8, "100 K": 18.5, "200 K": 23.0, "298 K": 24.0, "600 K": 24.7, "1000 K": 24.9}, "isochoric_specific_heat_at_298_K_J_per_g_K": 0.297, "mean_on_site_force_constant_N_per_m": {"Ca": 42, "Cu": 95, "Sn": 104}, "rms_displacement_along_one_axis_at_298_K_Å": {"Ca": 0.117, "Cu": 0.102, "Sn": 0.096}, "rms_displacement_along_one_axis_at_0_K_Å": {"Ca": 0.058, "Cu": 0.046, "Sn": 0.039}, "rms_displacement_by_axis_at_298_K_Å": {"Ca": {"a": 0.11, "b": 0.112, "c": 0.124}, "Cu": {"a": 0.119, "b": 0.092, "c": 0.089}, "Sn": {"a": 0.103, "b": 0.102, "c": 0.084}}}, "structure": {"cell": {"a": 10.97, "b": 4.2, "c": 4.806, "beta": 107.44}, "sites": [["Ca", "2a", 0, 0, 0], ["Cu", "4i", 0.2613, 0, 0.8656], ["Sn", "4i", 0.3571, 0, 0.4301]], "relaxed_in": "r²SCAN", "starting_structure": "a calculated one from the Materials Project"}, "ground_state": {"method": "r²SCAN", "program": "dft", "energy_above_hull_meV_per_atom": 0, "magnetic_order": "none"}, "notes_on_the_results": {"notes": ["The zone's boundary is listed only where a wave doubles the cell. The softest mode there has 64% of its kinetic energy on Sn and 36% on Cu, and moves the atoms mostly along b.", "The spectrum has no gap wider than 6 cm⁻¹.", "The remaining notes are on the crystal's structure and ground state.", "Learned potentials relaxed some other structures of this formula and put them higher, and DFT didn't calculate them, so one may still be lower."]}, "run_times": {"this_property": ["r²SCAN single point (5 atoms, 960 k-points): 29 s on 4 vCPUs (AMD EPYC).", "r²SCAN single point, 98 runs: from 12 s (5 atoms, 960 k-points) to 1.8 min (20 atoms, 240 k-points) on 16 vCPUs, summing to 88 min.", "phonopy, phonon spectrum and thermal properties from given force constants (5 atoms): 3 s on 4 vCPUs (AMD EPYC).", "phonopy, phonon density of states from given force constants (5 atoms): 2 s on 4 vCPUs (AMD EPYC).", "phonopy, phonon dispersion from given force constants (5 atoms): 1 s on 4 vCPUs (AMD EPYC).", "Together these used 23 vCPU-hours."]}}